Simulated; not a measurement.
{"material": "amorphous SiO₂/largely crystalline HfO₂ with an oxide layer of 75% Nb and 25% Ta", "family": "dipole layers between amorphous silica and largely crystalline hafnia", "design": {"dopant": "Ta", "codopant": "Nb", "share": 75}, "added_cations_1e14_per_cm2": {"Nb": 5.44, "Ta": 1.81}, "method": "Learned potentials made this structure. NEP89 quenched the two films, and PET-MAD relaxed them, and then, with every mass set to 25 u, melted the middle of the stack at 5000 K, held it at 3200 K for 4.5 ps, cooled it to 1400 K in 9 ps and then to 100 K, and relaxed it. r²SCAN at 500 eV (PAW, Γ point, dipole correction) then relaxed it for up to 12 steps, towards 0.12 eV/Å. Atoms tagged 0 stayed where the potentials put them, and those tagged 2 moved as one body. The undoped stacks' and crystalline oxides' values were calculated beforehand in the DFT code, with the same PAW files. A threshold shift is the vacuum step of a blank, which is the same stack with a layer of HfO₂, less this stack's.", "check_against_measurements": "This method missed its check: for six elements, differences between mean shifts were 0.32 V off, where 0.25 was allowed and predicting no change gives 0.44. That supports a large change's direction, and not its size. The other quantities are unchecked. No measured shift was compared for Nb.", "limits": "There is no silicon channel, gate metal or fixed charge, and the layer was put at the interface by hand. The potentials have no explicit long-range electrostatics. PET-MAD's energies favour large dipoles more than r²SCAN's do, so it probably exaggerates differences between layers. The slab's free faces can set its gap. The melt's height is fixed by an assumed volume for each oxide, which the added thickness mostly repeats.", "note": "This is one small glass. Its step scatters from glass to glass by 0.6 to 1.2 V, depending on the layer, so only the mean of many is a prediction. A state's shares are as the DFT code divides it among the atoms, and another division would give other shares.", "zero_of_the_shifts": "The blank only adds HfO₂ to HfO₂, which should shift nothing, yet its vacuum step lies 0.26 ± 0.05 V from that of the stack with no layer, for an unknown cause. So the zero of these shifts is unsure by about that much, and those from the blank were mostly more negative than the measured ones.", "threshold_shift_of_all_cells_V": {"mean": -0.292, "standard_error": 0.065, "cells": 128, "mean_from_the_stack_with_no_layer": -0.027}, "r2SCAN": {"vacuum_step_hafnia_less_silica_eV": -2.127, "slab_gap_eV": 2.673, "highest_filled_state_shares": {"Si": 0.02, "O": 0.96, "Hf": 0.0, "Nb": 0.02, "Ta": 0.0}, "lowest_empty_state_shares": {"Si": 0.0, "O": 0.33, "Hf": 0.04, "Nb": 0.54, "Ta": 0.1}, "threshold_shift_V": 0.261, "largest_force_left_eV_per_angstrom": 0.094, "dopants": {"Nb": {"effective_coordination_number": 4.64, "oxygen_bond_angstrom": 1.907, "share_of_its_oxygens_on_Si": 0.41, "share_of_its_oxygens_on_Hf": 0.41}, "Ta": {"effective_coordination_number": 5.27, "oxygen_bond_angstrom": 1.946, "share_of_its_oxygens_on_Si": 0.09, "share_of_its_oxygens_on_Hf": 0.73}}, "Si_O_Si_bridges": 41, "oxygens_on_one_Si": 14, "O_O_bonds": 0}, "structure_from_the_learned_potentials": {"cell_angstrom": [10.5, 10.5, 30.0], "elements": "Si O O O O Si O Si O O O O O O O O Si O O O O Si Si O Si Si Si Si O O O O O O O O O Si O O O Si Si O O O Si O Si Si Si Si O O Si O O O O O O O Si Si O O Si Si O Si O O O O O O O Hf O O O O O O Hf Hf Hf Hf Hf Hf Hf O O Hf Hf Hf Hf Hf Hf Hf Hf Hf Hf O O O O O Hf O O O Hf O O Hf O O O O O O O O O O O O O Hf O O Hf O O O O O Hf O O O O O O O O Nb Nb O O O O O O O Nb Nb O O Ta O Nb Ta O O Nb O O O O O", "tags": "0000011001100101111111111000100010000001101111100111010010010100111111102211121211121211122221211111122122122111212211122212221222112222111221121111111111111111111111111111", "positions_angstrom": [[9.438, 1.567, 7.517], [3.667, 6.087, 7.676], [10.252, 8.343, 5.897], [7.912, 2.169, 7.67], [0.241, 3.894, 8.798], [2.076, 9.126, 11.52], [8.888, 8.365, 17.343], [0.986, 3.529, 7.425], [6.335, 0.138, 7.432], [3.95, 3.197, 10.797], [6.373, 9.393, 11.673], [3.45, 8.221, 9.2], [4.907, 9.695, 5.54], [1.274, 2.621, 10.893], [9.073, 8.654, 8.396], [2.124, 5.091, 11.447], [1.007, 6.133, 12.021], [7.483, 5.3, 10.783], [10.052, 5.642, 11.555], [4.878, 10.062, 13.798], [1.874, 9.891, 10.055], [6.379, 6.492, 10.65], [9.357, 2.219, 14.916], [1.424, 7.631, 11.603], [9.06, 5.11, 10.386], [6.342, 1.71, 7.787], [2.511, 9.424, 8.61], [1.383, 8.343, 6.1], [1.43, 10.044, 12.722], [2.467, 2.821, 7.547], [5.47, 8.047, 7.48], [5.261, 2.635, 6.971], [8.212, 2.92, 13.96], [9.355, 0.16, 6.736], [1.267, 4.969, 6.751], [10.402, 2.577, 6.661], [9.43, 6.233, 9.137], [3.481, 10.419, 5.952], [10.253, 1.352, 8.911], [4.581, 0.807, 11.444], [5.136, 6.258, 9.65], [2.72, 5.62, 6.43], [6.982, 2.084, 13.291], [9.169, 3.466, 10.491], [5.861, 1.924, 9.349], [3.655, 8.945, 11.84], [2.515, 3.511, 11.511], [7.583, 8.795, 6.151], [6.082, 9.27, 6.616], [5.233, 2.155, 10.817], [4.928, 9.888, 12.158], [8.773, 7.695, 9.612], [2.229, 6.995, 5.666], [9.512, 9.347, 13.538], [9.071, 9.065, 6.807], [2.196, 9.582, 5.381], [10.257, 3.524, 15.384], [1.453, 8.596, 7.706], [3.56, 4.339, 5.764], [7.156, 7.617, 9.787], [3.37, 10.364, 7.592], [9.178, 8.348, 11.025], [4.518, 7.212, 8.489], [3.714, 2.834, 6.45], [2.318, 7.814, 17.128], [5.778, 6.776, 12.144], [0.298, 10.236, 13.874], [5.52, 6.283, 13.663], [2.746, 3.252, 13.137], [10.473, 2.688, 9.894], [6.413, 2.611, 11.861], [3.457, 1.497, 5.52], [0.33, 9.813, 22.592], [3.834, 2.039, 22.8], [3.815, 6.169, 18.657], [9.228, 4.399, 18.885], [4.053, 0.953, 19.033], [7.333, 0.566, 24.181], [5.422, 3.34, 20.997], [7.328, 9.812, 22.594], [6.967, 9.09, 18.83], [5.631, 0.766, 20.886], [3.916, 3.353, 18.932], [5.58, 6.973, 24.612], [7.54, 4.937, 20.368], [3.832, 0.565, 24.18], [8.935, 2.376, 19.213], [7.336, 10.148, 20.523], [9.219, 7.426, 19.119], [2.081, 8.404, 23.077], [9.081, 3.157, 23.096], [9.079, 4.531, 24.566], [2.082, 1.716, 24.616], [5.605, 7.452, 19.163], [5.581, 8.403, 23.076], [0.134, 10.234, 20.359], [3.694, 6.418, 16.43], [3.829, 4.814, 20.456], [7.976, 10.344, 17.264], [2.173, 7.432, 19.278], [3.869, 9.992, 20.53], [7.33, 5.823, 24.191], [3.83, 5.824, 24.19], [5.615, 8.679, 20.949], [9.08, 6.972, 24.612], [5.579, 9.778, 24.544], [1.792, 0.955, 17.731], [2.079, 4.531, 24.565], [5.582, 3.155, 23.097], [9.564, 0.384, 18.549], [4.296, 6.892, 14.572], [5.617, 5.897, 20.522], [0.33, 5.822, 24.19], [3.558, 9.863, 16.352], [3.829, 4.563, 22.611], [0.332, 0.566, 24.18], [9.143, 8.766, 20.686], [6.102, 0.62, 16.695], [0.406, 6.411, 18.936], [0.33, 4.564, 22.61], [5.58, 4.531, 24.565], [7.331, 4.565, 22.61], [3.906, 8.687, 19.047], [0.331, 2.042, 22.801], [9.084, 9.776, 24.545], [2.08, 6.972, 24.61], [8.766, 1.409, 16.192], [3.831, 7.287, 22.795], [0.33, 7.286, 22.793], [9.081, 8.402, 23.077], [6.951, 3.46, 18.998], [9.004, 3.415, 21.015], [2.083, 3.155, 23.096], [9.082, 1.715, 24.618], [7.33, 7.286, 22.794], [7.333, 2.041, 22.802], [3.536, 1.867, 15.5], [5.702, 7.091, 17.018], [0.198, 4.776, 20.344], [5.584, 1.716, 24.619], [2.082, 9.778, 24.545], [0.521, 2.762, 19.188], [9.175, 6.071, 20.843], [3.826, 9.812, 22.592], [9.034, 0.881, 20.858], [0.866, 9.073, 18.724], [0.847, 9.758, 15.384], [8.284, 9.805, 12.065], [0.188, 5.35, 15.311], [2.133, 8.663, 20.946], [0.862, 5.978, 13.663], [7.474, 6.478, 18.886], [9.175, 6.254, 15.894], [7.186, 1.106, 18.96], [1.675, 5.557, 16.298], [2.256, 3.344, 20.883], [4.105, 3.417, 14.456], [7.466, 7.368, 16.155], [6.886, 6.562, 14.535], [2.111, 5.859, 20.622], [5.552, 2.173, 19.508], [5.663, 2.186, 14.328], [4.8, 0.475, 15.43], [1.791, 9.698, 16.98], [5.232, 4.68, 13.563], [2.004, 0.695, 20.49], [2.322, 2.12, 19.227], [7.406, 0.559, 13.403], [10.4, 1.297, 14.07], [4.005, 4.49, 15.948], [8.901, 0.631, 11.16], [7.26, 9.07, 15.658]]}, "structure_after_r2SCAN": {"cell_angstrom": [10.5, 10.5, 30.0], "elements": "Si O O O O Si O Si O O O O O O O O Si O O O O Si Si O Si Si Si Si O O O O O O O O O Si O O O Si Si O O O Si O Si Si Si Si O O Si O O O O O O O Si Si O O Si Si O Si O O O O O O O Hf O O O O O O Hf Hf Hf Hf Hf Hf Hf O O Hf Hf Hf Hf Hf Hf Hf Hf Hf Hf O O O O O Hf O O O Hf O O Hf O O O O O O O O O O O O O Hf O O Hf O O O O O Hf O O O O O O O O Nb Nb O O O O O O O Nb Nb O O Ta O Nb Ta O O Nb O O O O O", "tags": "0000011001100101111111111000100010000001101111100111010010010100111111102211121211121211122221211111122122122111212211122212221222112222111221121111111111111111111111111111", "positions_angstrom": [[9.438, 1.567, 7.517], [3.667, 6.087, 7.676], [10.252, 8.343, 5.897], [7.912, 2.169, 7.67], [0.241, 3.894, 8.798], [2.158, 9.152, 11.435], [9.178, 8.518, 17.017], [0.986, 3.529, 7.425], [6.335, 0.138, 7.432], [3.981, 3.253, 10.718], [6.442, 9.537, 11.487], [3.45, 8.221, 9.2], [4.907, 9.695, 5.54], [1.31, 2.638, 10.872], [9.073, 8.654, 8.396], [2.161, 5.138, 11.284], [1.078, 6.186, 11.896], [7.515, 5.308, 10.761], [10.097, 5.67, 11.543], [5.026, 10.057, 13.673], [1.908, 9.963, 10.019], [6.417, 6.493, 10.584], [9.506, 2.356, 14.686], [1.466, 7.682, 11.456], [9.097, 5.114, 10.384], [6.342, 1.71, 7.787], [2.511, 9.424, 8.61], [1.383, 8.343, 6.1], [1.534, 10.081, 12.621], [2.467, 2.821, 7.547], [5.47, 8.047, 7.48], [5.261, 2.635, 6.971], [8.338, 3.025, 13.749], [9.355, 0.16, 6.736], [1.267, 4.969, 6.751], [10.402, 2.577, 6.661], [9.43, 6.233, 9.137], [3.481, 10.419, 5.952], [10.253, 1.352, 8.911], [4.559, 0.882, 11.435], [5.138, 6.247, 9.642], [2.72, 5.62, 6.43], [7.09, 2.159, 13.158], [9.208, 3.472, 10.526], [5.86, 1.902, 9.328], [3.736, 8.963, 11.748], [2.548, 3.566, 11.431], [7.583, 8.795, 6.151], [6.082, 9.27, 6.616], [5.235, 2.195, 10.767], [4.991, 9.936, 12.038], [8.773, 7.685, 9.587], [2.229, 6.995, 5.666], [9.583, 9.429, 13.452], [9.071, 9.065, 6.807], [2.196, 9.582, 5.381], [10.441, 3.626, 15.135], [1.453, 8.596, 7.706], [3.56, 4.339, 5.764], [7.162, 7.604, 9.697], [3.37, 10.364, 7.592], [9.157, 8.342, 11.004], [4.518, 7.212, 8.489], [3.714, 2.834, 6.45], [2.472, 7.886, 16.877], [5.905, 6.9, 12.072], [0.379, 10.322, 13.714], [5.68, 6.304, 13.546], [2.803, 3.375, 13.059], [10.486, 2.682, 9.896], [6.461, 2.645, 11.75], [3.457, 1.497, 5.52], [0.612, 9.949, 22.241], [4.117, 2.175, 22.449], [4.038, 6.27, 18.413], [9.475, 4.535, 18.52], [4.308, 1.078, 18.704], [7.615, 0.703, 23.83], [5.715, 3.468, 20.63], [7.611, 9.949, 22.243], [7.252, 9.199, 18.526], [5.903, 0.902, 20.534], [4.179, 3.473, 18.581], [5.863, 7.11, 24.261], [7.813, 5.056, 19.959], [4.115, 0.701, 23.828], [9.208, 2.502, 18.827], [7.627, 10.288, 20.194], [9.506, 7.592, 18.781], [2.363, 8.54, 22.726], [9.364, 3.293, 22.745], [9.362, 4.667, 24.214], [2.365, 1.853, 24.265], [5.861, 7.586, 18.854], [5.864, 8.54, 22.725], [0.39, 10.39, 20.055], [3.851, 6.487, 16.233], [4.1, 4.926, 20.115], [8.21, 10.431, 16.951], [2.415, 7.53, 19.013], [4.132, 10.12, 20.184], [7.613, 5.959, 23.84], [4.113, 5.96, 23.839], [5.883, 8.824, 20.611], [9.363, 7.109, 24.26], [5.862, 9.914, 24.192], [1.992, 1.045, 17.481], [2.361, 4.667, 24.214], [5.865, 3.292, 22.746], [9.822, 0.469, 18.244], [4.44, 6.936, 14.395], [5.915, 6.015, 20.161], [0.613, 5.959, 23.838], [3.722, 9.932, 16.132], [4.112, 4.7, 22.26], [0.614, 0.703, 23.828], [9.403, 8.908, 20.38], [6.292, 0.696, 16.515], [0.66, 6.521, 18.636], [0.612, 4.701, 22.259], [5.863, 4.668, 24.214], [7.614, 4.702, 22.259], [4.154, 8.798, 18.722], [0.614, 2.178, 22.45], [9.366, 9.912, 24.193], [2.362, 7.109, 24.259], [8.938, 1.611, 16.011], [4.114, 7.423, 22.444], [0.613, 7.423, 22.442], [9.364, 8.538, 22.726], [7.219, 3.569, 18.607], [9.27, 3.56, 20.65], [2.366, 3.292, 22.745], [9.365, 1.852, 24.267], [7.613, 7.422, 22.442], [7.616, 2.177, 22.451], [3.693, 1.923, 15.347], [5.833, 7.205, 16.777], [0.443, 4.904, 20.0], [5.866, 1.852, 24.268], [2.365, 9.914, 24.194], [0.793, 2.936, 18.851], [9.399, 6.215, 20.469], [4.109, 9.948, 22.24], [9.311, 1.044, 20.537], [1.064, 9.146, 18.489], [0.954, 9.879, 15.208], [8.346, 9.866, 11.972], [0.381, 5.439, 15.164], [2.434, 8.794, 20.631], [1.056, 6.1, 13.544], [7.754, 6.624, 18.428], [9.369, 6.323, 15.761], [7.477, 1.22, 18.649], [1.871, 5.561, 16.165], [2.559, 3.441, 20.548], [4.225, 3.489, 14.322], [7.652, 7.406, 16.007], [7.049, 6.55, 14.428], [2.362, 5.956, 20.339], [5.83, 2.283, 19.148], [5.8, 2.271, 14.221], [4.985, 0.544, 15.249], [1.956, 9.783, 16.745], [5.378, 4.711, 13.39], [2.269, 0.83, 20.17], [2.586, 2.248, 18.894], [7.5, 0.632, 13.331], [10.506, 1.391, 13.849], [4.209, 4.554, 15.81], [9.044, 0.678, 11.114], [7.389, 9.097, 15.463]]}, "run_times": ["melt and quench of 2 cells with the learned potential PET-MAD, 64 runs (172 atoms): 2,526 to 6,703 s each on 4 vCPUs (AMD EPYC, Intel Xeon).", "r²SCAN relaxation, 128 runs (172 atoms): 105 to 1,336 s each on 16 vCPUs (AMD EPYC, Intel Xeon).", "HSE06 single point, 4 runs (172 atoms): 536 to 884 s each on 16 vCPUs (AMD EPYC)."]}